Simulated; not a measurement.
{"formula": "RbPb2Br5", "space_group": "I4/mcm", "property": "relaxed structure and ground state", "method": {"name": "vdW-DF2", "program": "VASP 6.6.1", "in_general": "The crystal is relaxed with density functional theory in VASP, a plane-wave PAW code, using vdW-DF2, a nonlocal van der Waals functional, with spin. DFT starts from a learned potential's guess (PET-MAD or PET-OMat) where that lies near the starting structure, and from the starting structure too where the guess goes far. A few collinear magnetic orders are tried wherever a moment survives, and the relaxation keeps the starting symmetry unless such an order lowers it. All this is at 0 K, for perfectly ordered crystals, without zero-point energy, spin–orbit coupling or a Hubbard U. VASP gives the energies, forces and stresses, and our own optimiser moves the atoms and the cell, with the stress corrected for the finite cutoff.", "caveats": ["Spin–orbit coupling, which is left out, may narrow this gap. In our tests on 186 insulators with lead, pooled over methods from PBE and r²SCAN to hybrids and G₀W₀, it took 0.3 eV off the gap in the median, and up to 1.4."]}, "structure": {"cell": {"a": 8.783, "c": 14.806}, "sites": [["Rb", "4a", 0, 0, 0.25], ["Pb", "8h", 0.1677, 0.6677, 0], ["Br", "4c", 0, 0, 0], ["Br", "16l", 0.1543, 0.6543, 0.3619]], "relaxed_in": "vdW-DF2", "starting_structure": "a measured one from the Crystallography Open Database", "before_relaxation": {"space_group": "I4/mcm", "cell": {"a": 8.41, "c": 14.5}, "sites": [["Rb", "4a", 0, 0, 0.25], ["Pb", "8h", 0.158, 0.658, 0], ["Br", "4c", 0, 0, 0], ["Br", "16l", 0.163, 0.663, 0.365]]}}, "values": {"volume_Å3_per_atom": 35.69, "density_g_per_cm3": 5.23, "formation_energy_eV_per_atom": -1.249, "band_gap_eV": 2.83, "least_direct_gap_eV": 2.94, "magnetic_order": "none"}, "measured": ["Measured at an unlisted temperature: a = 8.410 Å and c = 14.500 Å (Journal of the Chemical Society, page 119, 1937; COD 1010211). Cells that old were often given in kX units, and so may be 0.2% too short. The relaxed volume is 11.4% larger. In the measured cell, the relaxed fractional coordinates put every atom within 0.12 Å of its measured place."], "notes_on_the_results": {"notes": ["Relaxed RbPb₂Br₅: space group I4/mcm, 16 atoms in the primitive cell, 35.69 Å³ per atom, 5.23 g/cm³", "Neighbours: Rb has 10 Br (2 at 3.70 and 8 at 3.72 Å). Pb has 8 Br (2 at 3.01, 2 at 3.27 and 4 at 3.49 Å). Br1 has 4 Pb at 3.27 Å and 2 Rb at 3.70 Å. Br2 has 3 Pb (1 at 3.01 and 2 at 3.49 Å) and 2 Rb at 3.72 Å.", "Formation energy: −1.249 eV per atom, from bcc Rb (space group Im-3m), fcc Pb (space group Fm-3m) and solid Br₂ (space group Cmce).", "Magnetism: no moments survive from a start with parallel spins.", "Band gap (vdW-DF2): 2.83 eV, indirect, from a point near k = (0.54, 0, 0.05) to the zone-boundary point k = (0, 0, 1). The least direct gap is 2.94 eV, at the zone-boundary point k = (0, 0, 1). Spin–orbit coupling, which is left out, may narrow this gap. In our tests on 186 insulators with lead, pooled over methods from PBE and r²SCAN to hybrids and G₀W₀, it took 0.3 eV off the gap in the median, and up to 1.4. Here k is in the reciprocal axes of the conventional cell."]}, "run_times": {"this_calculation": ["VASP, vdW-DF2 single point (16 atoms, 16 k-points, spin-polarised, light settings): 1.8 min on 32 vCPUs (AMD EPYC).", "The learned potential PET-OMat, finite-difference Hessian to precondition DFT's relaxation, 2 runs (16 atoms): 8 to 10 s each on 4 vCPUs (Intel Xeon).", "VASP, vdW-DF2 relaxation, 2 runs (16 atoms): 3.8 min (32 k-points, 3 steps) and 5.2 min (16 k-points, 5 steps) on 32 vCPUs.", "VASP, vdW-DF2 single point with band energies (16 atoms, 16 k-points, bands at 76 k-points): 5.5 min on 32 vCPUs (Intel Xeon).", "Together these used 8.7 vCPU-hours."]}}